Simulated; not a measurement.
{"material": "amorphous SiO₂/largely crystalline HfO₂ with an oxide layer of 75% Li and 25% Pb", "family": "dipole layers between amorphous silica and largely crystalline hafnia", "design": {"dopant": "Li", "codopant": "Pb", "share": 25}, "added_cations_1e14_per_cm2": {"Li": 5.44, "Pb": 1.81}, "method": "Learned potentials made this structure. NEP89 quenched the two films, and PET-MAD relaxed them, and then, with every mass set to 25 u, melted the middle of the stack at 5000 K, held it at 3200 K for 4.5 ps, cooled it to 1400 K in 9 ps and then to 100 K, and relaxed it. r²SCAN at 500 eV (PAW, Γ point, dipole correction) then relaxed it for up to 12 steps, towards 0.12 eV/Å. Atoms tagged 0 stayed where the potentials put them, and those tagged 2 moved as one body. The undoped stacks' and crystalline oxides' values were calculated beforehand in the DFT code, with the same PAW files. A threshold shift is the vacuum step of a blank, which is the same stack with a layer of HfO₂, less this stack's.", "check_against_measurements": "This method missed its check: for six elements, differences between mean shifts were 0.32 V off, where 0.25 was allowed and predicting no change gives 0.44. That supports a large change's direction, and not its size. The other quantities are unchecked. No measured shift was compared for Li. No measured shift was compared for Pb.", "limits": "There is no silicon channel, gate metal or fixed charge, and the layer was put at the interface by hand. The potentials have no explicit long-range electrostatics. PET-MAD's energies favour large dipoles more than r²SCAN's do, so it probably exaggerates differences between layers. The slab's free faces can set its gap. The melt's height is fixed by an assumed volume for each oxide, which the added thickness mostly repeats.", "note": "This is one small glass. Its step scatters from glass to glass by 0.6 to 1.2 V, depending on the layer, so only the mean of many is a prediction. A state's shares are as the DFT code divides it among the atoms, and another division would give other shares.", "zero_of_the_shifts": "The blank only adds HfO₂ to HfO₂, which should shift nothing, yet its vacuum step lies 0.26 ± 0.05 V from that of the stack with no layer, for an unknown cause. So the zero of these shifts is unsure by about that much, and those from the blank were mostly more negative than the measured ones.", "threshold_shift_of_all_cells_V": {"mean": -0.996, "standard_error": 0.079, "cells": 126, "mean_from_the_stack_with_no_layer": -0.726}, "r2SCAN": {"vacuum_step_hafnia_less_silica_eV": 0.344, "slab_gap_eV": 3.886, "highest_filled_state_shares": {"O": 0.96, "Si": 0.0, "Hf": 0.04, "Li": 0.0, "Pb": 0.0}, "lowest_empty_state_shares": {"O": 0.66, "Si": 0.26, "Hf": 0.0, "Li": 0.04, "Pb": 0.03}, "threshold_shift_V": -1.36, "largest_force_left_eV_per_angstrom": 0.095, "dopants": {"Li": {"effective_coordination_number": 3.09, "oxygen_bond_angstrom": 2.01, "share_of_its_oxygens_on_Si": 0.83, "share_of_its_oxygens_on_Hf": 0.33}, "Pb": {"effective_coordination_number": 2.92, "oxygen_bond_angstrom": 2.276, "share_of_its_oxygens_on_Si": 0.5, "share_of_its_oxygens_on_Hf": 0.5}}, "Si_O_Si_bridges": 43, "oxygens_on_one_Si": 11, "O_O_bonds": 0}, "structure_from_the_learned_potentials": {"cell_angstrom": [10.5, 10.5, 28.0], "elements": "O Si O O O Si Si Si Si O O Si O O O O Si O O O O O O Si O Si O O O O O Si O O O O Si O O Si O O Si O Si Si O O O Si Si Si Si O Si Si O Si O O O Si Si O O O O O O O O O O Hf O O O Hf Hf Hf O O O Hf O O O O Hf Hf Hf Hf O Hf Hf O O O O O Hf Hf O O O Hf Hf Hf O O O O O O O Hf O O O O O O O Hf O O Hf Hf Hf O O Hf O O O O Hf O O O O O O Hf Li Li O Pb O O O O Pb Li Li Li Li", "tags": "1001110111111100000110001101011101111010101110000101000111010000011100012222111221212111111121221122212122212222111211122112121221112211221122121111111111111", "positions_angstrom": [[6.828, 7.022, 10.264], [4.524, 10.298, 5.885], [1.972, 4.996, 6.431], [3.57, 0.39, 9.724], [2.133, 5.068, 11.003], [2.663, 0.418, 13.144], [3.104, 3.962, 7.001], [0.814, 9.199, 11.862], [5.341, 7.426, 10.724], [0.887, 8.194, 10.506], [2.349, 9.506, 12.348], [0.421, 1.751, 11.863], [3.766, 1.184, 12.13], [7.36, 2.354, 9.843], [4.598, 0.019, 7.523], [3.506, 0.895, 5.222], [0.924, 6.164, 6.896], [7.426, 4.479, 6.278], [9.435, 8.549, 8.595], [0.163, 0.073, 11.412], [5.277, 8.059, 12.189], [1.912, 10.171, 6.827], [0.801, 6.593, 8.466], [9.848, 1.529, 6.229], [0.05, 8.467, 13.08], [7.956, 6.25, 11.15], [3.828, 8.836, 5.661], [6.818, 0.684, 11.835], [4.62, 3.964, 6.334], [2.69, 4.338, 13.536], [4.303, 6.139, 10.351], [10.299, 7.49, 9.466], [3.237, 8.404, 8.18], [8.566, 1.822, 15.686], [9.398, 7.212, 15.065], [0.591, 5.94, 13.207], [3.209, 1.7, 10.664], [7.57, 10.186, 7.478], [7.388, 3.714, 16.814], [2.565, 8.672, 6.705], [9.221, 1.954, 11.666], [9.697, 3.078, 6.636], [7.334, 2.856, 15.332], [7.916, 6.572, 12.694], [0.313, 7.262, 14.208], [2.15, 1.126, 6.105], [9.974, 0.565, 7.542], [9.91, 5.659, 6.512], [6.497, 2.114, 6.865], [3.467, 4.678, 10.096], [7.138, 0.727, 6.295], [7.98, 1.215, 10.861], [8.919, 4.444, 6.984], [8.658, 4.427, 8.603], [4.135, 9.626, 8.808], [7.384, 3.911, 9.476], [5.079, 8.792, 9.796], [1.462, 4.684, 12.583], [6.092, 4.233, 8.48], [1.627, 1.975, 10.687], [2.488, 2.455, 7.001], [8.942, 10.105, 8.361], [6.124, 3.7, 6.937], [1.508, 7.546, 6.222], [8.492, 1.073, 5.45], [7.563, 4.664, 10.907], [8.544, 0.09, 9.837], [9.366, 6.566, 10.379], [3.309, 4.565, 8.466], [6.03, 0.002, 5.349], [0.724, 1.404, 5.372], [3.979, 3.156, 10.466], [3.701, 2.637, 20.96], [5.451, 3.754, 21.241], [0.204, 5.164, 20.759], [5.444, 5.125, 22.71], [7.42, 9.142, 17.192], [7.248, 10.414, 18.687], [7.094, 5.216, 18.494], [7.204, 1.171, 22.351], [7.201, 10.414, 20.769], [8.846, 1.182, 18.638], [1.95, 10.375, 22.723], [4.858, 0.424, 15.869], [7.198, 7.888, 20.952], [5.626, 9.092, 15.375], [1.941, 9.245, 18.961], [2.102, 6.524, 18.767], [2.004, 7.904, 17.159], [3.635, 0.136, 18.645], [0.264, 5.44, 18.671], [1.983, 2.726, 17.567], [3.689, 5.165, 20.76], [9.199, 2.743, 17.438], [8.954, 3.753, 21.244], [8.948, 5.127, 22.711], [1.953, 1.28, 19.038], [5.456, 9.194, 19.115], [8.956, 10.375, 22.721], [5.451, 10.376, 22.724], [5.448, 9.006, 21.251], [3.788, 5.354, 18.589], [3.698, 10.413, 20.767], [5.504, 6.527, 18.756], [0.203, 2.638, 20.962], [3.694, 6.416, 22.345], [1.951, 3.755, 21.248], [0.213, 0.006, 18.599], [0.203, 10.415, 20.763], [0.197, 7.889, 20.955], [5.455, 2.318, 22.771], [1.943, 7.568, 22.774], [8.888, 3.947, 19.087], [5.441, 4.044, 19.098], [0.076, 9.327, 16.945], [3.702, 1.168, 22.351], [7.107, 6.63, 16.805], [8.847, 6.402, 18.686], [0.278, 4.02, 17.203], [1.954, 2.317, 22.778], [5.449, 7.565, 22.773], [1.992, 4.003, 19.158], [5.979, 1.951, 15.007], [7.196, 6.418, 22.34], [1.279, 1.275, 13.258], [7.194, 5.164, 20.755], [5.548, 8.011, 17.284], [8.949, 9.006, 21.247], [0.203, 1.166, 22.351], [3.735, 9.352, 17.097], [3.826, 6.821, 16.867], [8.981, 7.76, 17.164], [7.205, 2.639, 20.957], [8.944, 7.568, 22.772], [5.676, 0.806, 17.791], [0.365, 1.499, 17.078], [1.947, 9.006, 21.248], [3.696, 7.888, 20.961], [3.404, 1.422, 16.983], [7.645, 3.843, 14.116], [1.948, 5.126, 22.722], [8.952, 2.318, 22.778], [9.064, 9.172, 19.126], [0.197, 6.42, 22.345], [8.876, 3.606, 12.676], [2.335, 6.98, 10.151], [3.444, 0.275, 14.492], [7.089, 8.666, 13.564], [3.314, 4.203, 16.928], [0.29, 6.813, 17.233], [0.396, 3.47, 12.337], [1.616, 7.567, 15.125], [4.072, 5.169, 15.047], [10.136, 0.452, 15.681], [8.176, 5.711, 14.403], [5.236, 10.083, 11.502], [5.876, 1.899, 13.023]]}, "structure_after_r2SCAN": {"cell_angstrom": [10.5, 10.5, 28.0], "elements": "O Si O O O Si Si Si Si O O Si O O O O Si O O O O O O Si O Si O O O O O Si O O O O Si O O Si O O Si O Si Si O O O Si Si Si Si O Si Si O Si O O O Si Si O O O O O O O O O O Hf O O O Hf Hf Hf O O O Hf O O O O Hf Hf Hf Hf O Hf Hf O O O O O Hf Hf O O O Hf Hf Hf O O O O O O O Hf O O O O O O O Hf O O Hf Hf Hf O O Hf O O O O Hf O O O O O O Hf Li Li O Pb O O O O Pb Li Li Li Li", "tags": "1001110111111100000110001101011101111010101110000101000111010000011100012222111221212111111121221122212122212222111211122112121221112211221122121111111111111", "positions_angstrom": [[6.877, 6.929, 10.174], [4.524, 10.298, 5.885], [1.972, 4.996, 6.431], [3.605, 0.379, 9.697], [2.177, 4.946, 10.876], [2.858, 0.285, 13.018], [3.104, 3.962, 7.001], [0.95, 9.137, 11.79], [5.414, 7.406, 10.659], [0.919, 8.154, 10.443], [2.52, 9.465, 12.082], [0.518, 1.643, 11.86], [3.902, 1.189, 12.078], [7.428, 2.296, 9.742], [4.598, 0.019, 7.523], [3.506, 0.895, 5.222], [0.924, 6.164, 6.896], [7.426, 4.479, 6.278], [9.435, 8.549, 8.595], [0.196, -0.01, 11.449], [5.463, 8.069, 12.099], [1.912, 10.171, 6.827], [0.801, 6.593, 8.466], [9.848, 1.529, 6.229], [0.316, 8.385, 13.064], [7.97, 6.159, 11.106], [3.828, 8.836, 5.661], [6.872, 0.674, 11.756], [4.62, 3.964, 6.334], [2.885, 4.164, 13.314], [4.356, 6.11, 10.336], [10.289, 7.477, 9.455], [3.237, 8.404, 8.18], [8.99, 1.413, 15.164], [9.702, 6.881, 14.835], [0.741, 5.813, 12.909], [3.294, 1.685, 10.637], [7.57, 10.186, 7.478], [7.802, 3.122, 16.519], [2.565, 8.672, 6.705], [9.324, 1.915, 11.569], [9.697, 3.078, 6.636], [7.677, 2.391, 15.005], [7.919, 6.418, 12.663], [0.597, 7.029, 14.008], [2.15, 1.126, 6.105], [9.974, 0.565, 7.542], [9.91, 5.659, 6.512], [6.497, 2.114, 6.865], [3.563, 4.639, 10.066], [7.138, 0.727, 6.295], [8.046, 1.202, 10.821], [8.919, 4.444, 6.984], [8.658, 4.427, 8.603], [4.135, 9.626, 8.808], [7.395, 3.863, 9.45], [5.13, 8.754, 9.71], [1.613, 4.526, 12.448], [6.092, 4.233, 8.48], [1.705, 1.883, 10.666], [2.488, 2.455, 7.001], [8.942, 10.105, 8.361], [6.124, 3.7, 6.937], [1.508, 7.546, 6.222], [8.492, 1.073, 5.45], [7.578, 4.576, 10.888], [8.6, 0.042, 9.843], [9.383, 6.529, 10.366], [3.309, 4.565, 8.466], [6.03, 0.002, 5.349], [0.724, 1.404, 5.372], [4.084, 3.115, 10.392], [4.165, 1.93, 20.556], [5.915, 3.047, 20.837], [0.668, 4.457, 20.356], [5.908, 4.418, 22.306], [7.83, 8.527, 16.793], [7.681, 9.782, 18.299], [7.544, 4.563, 18.128], [7.668, 0.464, 21.947], [7.666, 9.707, 20.365], [9.282, 0.53, 18.161], [2.414, 9.668, 22.319], [5.262, -0.117, 15.549], [7.662, 7.181, 20.548], [6.031, 8.561, 15.011], [2.391, 8.592, 18.581], [2.57, 5.86, 18.368], [2.447, 7.299, 16.819], [4.05, -0.51, 18.29], [0.705, 4.789, 18.278], [2.412, 2.103, 17.165], [4.153, 4.458, 20.356], [9.657, 2.126, 16.996], [9.419, 3.046, 20.84], [9.412, 4.421, 22.307], [2.351, 0.631, 18.647], [5.918, 8.519, 18.711], [9.42, 9.668, 22.317], [5.916, 9.669, 22.32], [5.913, 8.299, 20.847], [4.239, 4.679, 18.204], [4.162, 9.706, 20.363], [5.93, 5.869, 18.34], [0.668, 1.931, 20.558], [4.159, 5.709, 21.941], [2.416, 3.048, 20.844], [0.651, -0.594, 18.209], [0.667, 9.708, 20.359], [0.661, 7.182, 20.551], [5.919, 1.611, 22.367], [2.408, 6.861, 22.371], [9.381, 3.27, 18.68], [5.893, 3.378, 18.701], [0.54, 8.734, 16.597], [4.166, 0.462, 21.947], [7.549, 5.996, 16.413], [9.288, 5.74, 18.339], [0.725, 3.413, 16.778], [2.418, 1.611, 22.374], [5.913, 6.858, 22.369], [2.448, 3.336, 18.756], [6.337, 1.45, 14.748], [7.66, 5.711, 21.936], [1.458, 1.104, 13.236], [7.658, 4.457, 20.352], [5.988, 7.381, 16.905], [9.413, 8.299, 20.843], [0.667, 0.46, 21.947], [4.179, 8.742, 16.724], [4.265, 6.204, 16.42], [9.427, 7.196, 16.911], [7.669, 1.932, 20.553], [9.409, 6.861, 22.368], [6.128, 0.175, 17.426], [0.809, 0.883, 16.644], [2.411, 8.299, 20.844], [4.161, 7.182, 20.557], [3.876, 0.83, 16.705], [7.748, 3.521, 13.88], [2.412, 4.419, 22.318], [9.416, 1.612, 22.374], [9.503, 8.512, 18.719], [0.661, 5.713, 21.941], [9.03, 3.552, 12.535], [2.315, 6.876, 10.044], [3.733, -0.087, 14.256], [7.487, 8.577, 13.338], [3.751, 3.575, 16.515], [0.723, 6.203, 16.88], [0.525, 3.312, 12.345], [1.982, 7.186, 14.807], [4.532, 4.637, 14.703], [10.685, -0.146, 15.195], [8.161, 5.477, 14.466], [5.393, 9.982, 11.515], [5.983, 1.852, 12.894]]}, "run_times": ["melt and quench of 2 cells with the learned potential PET-MAD, 64 runs (157 atoms): 3,296 to 5,521 s each on 4 vCPUs (AMD EPYC, Intel Xeon).", "r²SCAN relaxation, 126 runs (157 atoms): 100 to 691 s each on 16 vCPUs (AMD EPYC, Intel Xeon).", "HSE06 single point, 4 runs (157 atoms): 333 to 671 s each on 16 vCPUs (AMD EPYC, Intel Xeon)."]}